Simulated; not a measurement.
{"material": "monolayer α-In₂Se₃ (octahedral In down) on Au(110)", "family": "contacts to monolayer semiconductors", "design": {"channel": "octa-down-In2Se3", "contact": "Au", "face": "(110)"}, "system": "monolayer α-In₂Se₃ (octahedral In down) on Au(110)", "channel": "α-In₂Se₃ (octahedral In down)", "contact": "Au", "contact_structure": "fcc", "contact_face": "(110)", "method": "One unstrained sheet on a slab of the contact, relaxed in r²SCAN+rVV10 by our DFT code, with 0.1 eV of Gaussian smearing, from a structure that the learned potential PET-MAD had chosen and relaxed. The free sheet's HSE06 band edges, with spin–orbit shifts from r²SCAN in VASP, are placed by the electrostatic potential at the sheet's innermost atoms. The values are the cells' weighted mean.", "check_against_measurements": {"summary": "Against published spectra of 18 monolayers on clean conductors (such as those of Bruix et al.), hole barriers were 0.20 eV off (root mean square, and 0.64 at worst), and the change from one channel to another 0.13 eV off, while three monolayer transistors' electron barriers (Xing et al. and Liu et al.) were 0.16 to 0.63 eV under the calculated ones. The change from one contact to another is much less sure: in those spectra it was 0.23 eV off, no better than predicting no change (0.20), and in devices, mostly of thicker flakes that were calculated as one sheet, it was 0.34 eV off against 0.42, a gain that rests on one laboratory's series, with only 5 of 14 large calculated changes measured at half their size or more. One more measured contact gave no result, as its relaxation didn't settle. A later comparison, with one spectrum each of MoSSe, WSSe, PtTe₂, phosphorene, arsenene and PbI₂ (such as that of Sakano et al.), was worse: their hole barriers were 0.38 eV off (0.73 for phosphorene), and a change of channel 0.41 eV, against 0.73 for predicting none. Beyond those, only the dichalcogenides of Mo and W, PtSe₂, InSe and GaSe were compared. The other properties, the metallic compounds and most of the other contacts weren't.", "properties": {"electron barrier": {"bar": "missed, with an error of 0.23 eV in a change of contact in spectra, against 0.20 for predicting no change, though it met the bar in devices and, over all the spectra, for a change of channel", "least_change_taken_as_resolved": "0.45 eV"}, "hole barrier": {"bar": "missed, with an error of 0.23 eV in a change of contact in spectra, against 0.20 for predicting no change, though it met the bar in devices and, over all the spectra, for a change of channel", "least_change_taken_as_resolved": "0.45 eV"}}, "failed": {"a barrier's change between two contacts, against spectra": "an error in a change of 0.23 eV, against a bar of 0.40 and 0.20 for predicting no change, though it beat that against devices"}}, "limits": "This is an ideal, clean and static contact to an undoped sheet, unlike a metal that is evaporated straight onto one. The free sheet's edges are moved rigidly, which leaves out the contact's screening of the gap and the mixing of their states. Barriers read from transistors can be far lower. Only pure Fe, Co and Ni have spin, and no charge density wave is looked for, though a contact's free top layer can relax into one. The sheet can shift one thin slab's work function by up to about 0.3 eV.", "notes": ["its edges are moved with the potential at its middle, so once carriers enter a band that lies on one side, the barriers can be off by about 0.3 eV"], "caution": "Some of these results are doubtful; see the notes after them.", "definitions": "The electron barrier is the sheet's conduction edge less the Fermi level, and the hole barrier the Fermi level less its valence edge. The spacing is between the two facing planes of atoms. The work of separation parts the two without letting either relax.", "free_sheet": {"structure": "α", "lattice_A": [4.028, 4.028], "ionisation_energy_eV": 6.893, "electron_affinity_eV": 5.355}, "values": {"electron_barrier_eV": -0.473, "hole_barrier_eV": 2.011, "work_function_of_slab_underside_eV": 5.011, "vacuum_level_change_on_adding_sheet_eV": -1.126, "rigid_work_of_separation_J_per_m2": 0.914, "spacing_between_outer_planes_A": 2.324}, "cells": [{"contact_thickness": "6 planes", "contact_strains": [0.0313, -0.0176], "area_A2": 84.3, "weight": 0.5, "values": {"electron_barrier_eV": -0.477, "hole_barrier_eV": 2.014, "work_function_of_slab_underside_eV": 4.986, "vacuum_level_change_on_adding_sheet_eV": -1.104, "rigid_work_of_separation_J_per_m2": 0.943, "spacing_between_outer_planes_A": 2.325}, "largest_force_eV_per_A": 0.016, "structure_from_learned_potential": {"cell_A": [[4.028, 0.0, 0.0], [0.0, 20.929, 0.0], [0.0, 0.0, 30.365]], "symbols": ["Se", "In", "Se", "In", "Se", "Se", "In", "Se", "In", "Se", "Se", "In", "Se", "In", "Se", "Se", "In", "Se", "In", "Se", "Se", "In", "Se", "In", "Se", "Se", "In", "Se", "In", "Se", "Au", "Au", "Au", "Au", "Au", "Au", "Au", "Au", "Au", "Au", "Au", "Au", "Au", "Au", "Au", "Au", "Au", "Au", "Au", "Au", "Au", "Au", "Au", "Au", "Au", "Au", "Au", "Au", "Au", "Au", "Au", "Au", "Au", "Au", "Au", "Au", "Au", "Au", "Au", "Au", "Au", "Au"], "positions_A": [[0.979, 8.841, 23.365], [0.999, 11.17, 22.149], [0.995, 11.17, 19.608], [2.988, 10.014, 17.981], [0.932, 8.857, 16.589], [3.012, 12.337, 23.365], [2.987, 14.649, 22.113], [2.971, 14.651, 19.572], [5.005, 13.471, 17.971], [3.044, 12.291, 16.57], [0.976, 15.828, 23.318], [0.991, 18.134, 22.055], [0.987, 18.136, 19.506], [2.98, 16.96, 17.907], [0.915, 15.74, 16.525], [3.005, 19.313, 23.26], [3.001, 21.631, 22.016], [2.976, 21.627, 19.467], [5.002, 20.45, 17.846], [3.037, 19.263, 16.435], [0.988, 22.782, 23.256], [0.993, 25.13, 22.08], [0.993, 25.127, 19.536], [2.991, 23.979, 17.882], [0.948, 22.838, 16.47], [3.008, 26.274, 23.324], [2.99, 28.616, 22.136], [2.969, 28.624, 19.595], [4.994, 27.469, 17.965], [3.018, 26.348, 16.548], [-0.005, -0.005, 14.166], [0.018, 2.928, 14.152], [-0.014, 5.903, 14.15], [0.007, 8.942, 14.139], [-0.012, 11.997, 14.144], [0.004, 15.024, 14.152], [-0.003, 17.993, 14.172], [2.002, 19.448, 12.793], [2.026, 1.46, 12.795], [2.014, 4.432, 12.812], [2.013, 7.437, 12.826], [2.011, 10.473, 12.824], [2.012, 13.499, 12.823], [2.017, 16.497, 12.811], [0.0, 17.939, 11.293], [0.0, 20.929, 11.293], [0.0, 2.99, 11.293], [0.0, 5.98, 11.293], [0.0, 8.97, 11.293], [0.0, 11.96, 11.293], [0.0, 14.949, 11.293], [2.014, 16.444, 9.848], [2.014, 19.434, 9.848], [2.014, 1.495, 9.848], [2.014, 4.485, 9.848], [2.014, 7.475, 9.848], [2.014, 10.465, 9.848], [2.014, 13.454, 9.848], [0.0, 14.949, 8.279], [0.0, 17.939, 8.279], [0.0, 0.0, 8.279], [0.0, 2.99, 8.279], [0.0, 5.98, 8.279], [0.0, 8.97, 8.279], [0.0, 11.96, 8.279], [2.014, 13.454, 7.0], [2.014, 16.444, 7.0], [2.014, 19.434, 7.0], [2.014, 1.495, 7.0], [2.014, 4.485, 7.0], [2.014, 7.475, 7.0], [2.014, 10.465, 7.0]]}, "structure_after_dft": {"cell_A": [[4.028, 0.0, 0.0], [0.0, 20.929, 0.0], [0.0, 0.0, 30.365]], "symbols": ["Se", "In", "Se", "In", "Se", "Se", "In", "Se", "In", "Se", "Se", "In", "Se", "In", "Se", "Se", "In", "Se", "In", "Se", "Se", "In", "Se", "In", "Se", "Se", "In", "Se", "In", "Se", "Au", "Au", "Au", "Au", "Au", "Au", "Au", "Au", "Au", "Au", "Au", "Au", "Au", "Au", "Au", "Au", "Au", "Au", "Au", "Au", "Au", "Au", "Au", "Au", "Au", "Au", "Au", "Au", "Au", "Au", "Au", "Au", "Au", "Au", "Au", "Au", "Au", "Au", "Au", "Au", "Au", "Au"], "positions_A": [[0.99, 8.843, 23.313], [0.984, 11.169, 22.087], [1.014, 11.173, 19.545], [3.014, 10.012, 17.916], [0.957, 8.853, 16.518], [2.996, 12.34, 23.304], [3.012, 14.65, 22.044], [2.975, 14.659, 19.503], [5.002, 13.479, 17.902], [3.042, 12.288, 16.501], [0.998, 15.83, 23.252], [0.969, 18.137, 21.979], [1.036, 18.143, 19.434], [3.039, 16.966, 17.829], [0.966, 15.735, 16.438], [2.984, 19.31, 23.198], [3.016, 21.633, 21.96], [2.987, 21.628, 19.413], [5.021, 20.456, 17.783], [3.065, 19.273, 16.341], [1.003, 22.782, 23.21], [0.978, 25.125, 22.024], [1.01, 25.126, 19.481], [3.014, 23.973, 17.83], [0.968, 22.848, 16.396], [2.991, 26.272, 23.271], [3.002, 28.614, 22.081], [2.971, 28.623, 19.539], [4.995, 27.466, 17.901], [3.018, 26.344, 16.483], [-0.011, -0.004, 14.136], [0.006, 2.943, 14.127], [0.004, 5.92, 14.119], [-0.01, 8.945, 14.105], [0.008, 11.988, 14.109], [-0.009, 15.009, 14.118], [-0.008, 17.983, 14.136], [1.994, 19.456, 12.799], [2.023, 1.46, 12.805], [2.014, 4.428, 12.817], [2.013, 7.432, 12.827], [2.011, 10.468, 12.831], [2.015, 13.501, 12.827], [2.011, 16.506, 12.817], [0.0, 17.939, 11.307], [0.0, 20.929, 11.307], [0.0, 2.99, 11.307], [0.0, 5.98, 11.307], [0.0, 8.97, 11.307], [0.0, 11.96, 11.307], [0.0, 14.949, 11.307], [2.014, 16.444, 9.915], [2.014, 19.434, 9.915], [2.014, 1.495, 9.915], [2.014, 4.485, 9.915], [2.014, 7.475, 9.915], [2.014, 10.465, 9.915], [2.014, 13.454, 9.915], [0.0, 14.949, 8.373], [0.0, 17.939, 8.373], [0.0, 0.0, 8.373], [0.0, 2.99, 8.373], [0.0, 5.98, 8.373], [0.0, 8.97, 8.373], [0.0, 11.96, 8.373], [2.014, 13.454, 7.103], [2.014, 16.444, 7.103], [2.014, 19.434, 7.103], [2.014, 1.495, 7.103], [2.014, 4.485, 7.103], [2.014, 7.475, 7.103], [2.014, 10.465, 7.103]]}}, {"contact_thickness": "7 planes", "contact_strains": [0.0313, -0.0176], "area_A2": 84.3, "weight": 0.5, "values": {"electron_barrier_eV": -0.47, "hole_barrier_eV": 2.007, "work_function_of_slab_underside_eV": 5.036, "vacuum_level_change_on_adding_sheet_eV": -1.148, "rigid_work_of_separation_J_per_m2": 0.885, "spacing_between_outer_planes_A": 2.323}, "largest_force_eV_per_A": 0.011, "structure_from_learned_potential": {"cell_A": [[4.028, 0.0, 0.0], [0.0, 20.929, 0.0], [0.0, 0.0, 31.813]], "symbols": ["Se", "In", "Se", "In", "Se", "Se", "In", "Se", "In", "Se", "Se", "In", "Se", "In", "Se", "Se", "In", "Se", "In", "Se", "Se", "In", "Se", "In", "Se", "Se", "In", "Se", "In", "Se", "Au", "Au", "Au", "Au", "Au", "Au", "Au", "Au", "Au", "Au", "Au", "Au", "Au", "Au", "Au", "Au", "Au", "Au", "Au", "Au", "Au", "Au", "Au", "Au", "Au", "Au", "Au", "Au", "Au", "Au", "Au", "Au", "Au", "Au", "Au", "Au", "Au", "Au", "Au", "Au", "Au", "Au", "Au", "Au", "Au", "Au", "Au", "Au", "Au"], "positions_A": [[0.978, 8.844, 24.813], [1.0, 11.172, 23.597], [0.994, 11.173, 21.056], [2.987, 10.017, 19.429], [0.93, 8.859, 18.037], [3.013, 12.34, 24.813], [2.986, 14.652, 23.561], [2.97, 14.655, 21.019], [5.004, 13.476, 19.419], [3.045, 12.294, 18.018], [0.975, 15.831, 24.766], [0.99, 18.138, 23.503], [0.986, 18.138, 20.955], [2.979, 16.964, 19.355], [0.913, 15.745, 17.971], [3.005, 19.315, 24.711], [3.0, 21.634, 23.468], [2.976, 21.63, 20.918], [5.003, 20.452, 19.296], [3.039, 19.268, 17.881], [0.988, 22.784, 24.708], [0.994, 25.132, 23.531], [0.991, 25.13, 20.986], [2.989, 23.981, 19.333], [0.945, 22.84, 17.918], [3.008, 26.278, 24.774], [2.989, 28.618, 23.583], [2.968, 28.627, 21.043], [4.994, 27.472, 19.412], [3.019, 26.348, 17.996], [-0.007, -0.006, 15.615], [0.017, 2.926, 15.602], [-0.017, 5.901, 15.598], [0.008, 8.942, 15.588], [-0.015, 11.998, 15.593], [0.004, 15.025, 15.6], [-0.007, 17.994, 15.62], [2.001, 19.447, 14.246], [2.025, 1.46, 14.249], [2.012, 4.431, 14.265], [2.013, 7.437, 14.28], [2.011, 10.472, 14.277], [2.011, 13.499, 14.277], [2.016, 16.496, 14.264], [0.0, 17.939, 12.761], [0.0, 20.929, 12.761], [0.0, 2.99, 12.761], [0.0, 5.98, 12.761], [0.0, 8.97, 12.761], [0.0, 11.96, 12.761], [0.0, 14.949, 12.761], [2.014, 16.444, 11.265], [2.014, 19.434, 11.265], [2.014, 1.495, 11.265], [2.014, 4.485, 11.265], [2.014, 7.475, 11.265], [2.014, 10.465, 11.265], [2.014, 13.454, 11.265], [0.0, 14.949, 9.851], [0.0, 17.939, 9.851], [0.0, 0.0, 9.851], [0.0, 2.99, 9.851], [0.0, 5.98, 9.851], [0.0, 8.97, 9.851], [0.0, 11.96, 9.851], [2.014, 13.454, 8.249], [2.014, 16.444, 8.249], [2.014, 19.434, 8.249], [2.014, 1.495, 8.249], [2.014, 4.485, 8.249], [2.014, 7.475, 8.249], [2.014, 10.465, 8.249], [0.0, 11.96, 7.0], [0.0, 14.949, 7.0], [0.0, 17.939, 7.0], [0.0, 20.929, 7.0], [0.0, 2.99, 7.0], [0.0, 5.98, 7.0], [0.0, 8.97, 7.0]]}, "structure_after_dft": {"cell_A": [[4.028, 0.0, 0.0], [0.0, 20.929, 0.0], [0.0, 0.0, 31.813]], "symbols": ["Se", "In", "Se", "In", "Se", "Se", "In", "Se", "In", "Se", "Se", "In", "Se", "In", "Se", "Se", "In", "Se", "In", "Se", "Se", "In", "Se", "In", "Se", "Se", "In", "Se", "In", "Se", "Au", "Au", "Au", "Au", "Au", "Au", "Au", "Au", "Au", "Au", "Au", "Au", "Au", "Au", "Au", "Au", "Au", "Au", "Au", "Au", "Au", "Au", "Au", "Au", "Au", "Au", "Au", "Au", "Au", "Au", "Au", "Au", "Au", "Au", "Au", "Au", "Au", "Au", "Au", "Au", "Au", "Au", "Au", "Au", "Au", "Au", "Au", "Au", "Au"], "positions_A": [[0.992, 8.861, 24.775], [0.98, 11.189, 23.549], [1.014, 11.165, 21.007], [3.016, 10.007, 19.378], [0.96, 8.851, 17.974], [2.994, 12.361, 24.764], [3.014, 14.67, 23.501], [2.972, 14.652, 20.962], [4.997, 13.473, 19.362], [3.036, 12.281, 17.955], [0.999, 15.852, 24.706], [0.965, 18.157, 23.429], [1.03, 18.13, 20.888], [3.037, 16.963, 19.281], [0.966, 15.726, 17.888], [2.982, 19.329, 24.646], [3.023, 21.652, 23.407], [2.98, 21.614, 20.864], [5.005, 20.448, 19.228], [3.044, 19.269, 17.778], [1.008, 22.796, 24.659], [0.977, 25.143, 23.481], [1.013, 25.115, 20.939], [3.025, 23.967, 19.284], [0.985, 22.855, 17.84], [2.991, 26.287, 24.728], [3.006, 28.633, 23.543], [2.969, 28.616, 21.002], [4.989, 27.461, 19.362], [3.009, 26.348, 17.937], [-0.009, 0.0, 15.589], [0.002, 2.941, 15.578], [0.001, 5.912, 15.571], [-0.0, 8.941, 15.556], [-0.001, 11.992, 15.56], [-0.005, 15.017, 15.566], [-0.002, 17.99, 15.589], [2.001, 19.455, 14.218], [2.019, 1.464, 14.224], [2.015, 4.434, 14.236], [2.014, 7.435, 14.25], [2.013, 10.468, 14.254], [2.014, 13.498, 14.249], [2.013, 16.502, 14.237], [0.0, 17.939, 12.765], [0.0, 20.929, 12.765], [0.0, 2.99, 12.765], [0.0, 5.98, 12.765], [0.0, 8.97, 12.765], [0.0, 11.96, 12.765], [0.0, 14.949, 12.765], [2.014, 16.444, 11.296], [2.014, 19.434, 11.296], [2.014, 1.495, 11.296], [2.014, 4.485, 11.296], [2.014, 7.475, 11.296], [2.014, 10.465, 11.296], [2.014, 13.454, 11.296], [0.0, 14.949, 9.917], [0.0, 17.939, 9.917], [0.0, 0.0, 9.917], [0.0, 2.99, 9.917], [0.0, 5.98, 9.917], [0.0, 8.97, 9.917], [0.0, 11.96, 9.917], [2.014, 13.454, 8.339], [2.014, 16.444, 8.339], [2.014, 19.434, 8.339], [2.014, 1.495, 8.339], [2.014, 4.485, 8.339], [2.014, 7.475, 8.339], [2.014, 10.465, 8.339], [0.0, 11.96, 7.1], [0.0, 14.949, 7.1], [0.0, 17.939, 7.1], [0.0, 20.929, 7.1], [0.0, 2.99, 7.1], [0.0, 5.98, 7.1], [0.0, 8.97, 7.1]]}}], "notes_on_the_results": {"known_limit": "For monolayer α-In₂Se₃ (octahedral In down) on Au(110), the barriers depend on where in the sheet its HSE06 edges are lined up. If r²SCAN+rVV10's potential is read at the face that is away from the contact, in place of the innermost atoms, the electron barrier is about 0.33 eV higher, and the hole barrier as much lower, which is 21% of the sheet's gap. Which reading is the better is untested here, so that is an uncertainty, and not a correction. Both come from the same runs of our DFT code, and differ because the contact doesn't shift the potential evenly through the sheet.", "notes": ["the sheet is polar, so its ionisation energy and affinity are those of the side that faces the contact; on the free sheet's far side the vacuum level differs from that side's by −1.36 eV, in r²SCAN", "in the slab's own method the sheet's conduction edge lies at −0.60 eV from the Fermi level, so with 0.1 eV of smearing electrons enter that band and hold the Fermi level there; the electron barrier uses HSE06's edge with its spin–orbit shift, which lies at +0.13 eV from that one", "some of the sheet's atoms lie about a bond's length from the contact's, so mixed states may lie in its gap"]}, "run_times": ["starting structure from the learned potential PET-MAD, 2 runs (72 to 79 atoms): 59 to 64 s each on 16 vCPUs (AMD EPYC).", "r²SCAN+rVV10 relaxation in our DFT code, 2 runs (72 to 79 atoms): 1,206 to 1,738 s each on 16 vCPUs (AMD EPYC, Intel Xeon).", "r²SCAN+rVV10 single point in our DFT code, 2 runs (72 to 79 atoms): 213 to 226 s each on 60 vCPUs (AMD EPYC).", "r²SCAN+rVV10 single points on the whole and its two parts in our DFT code, 2 runs (72 to 79 atoms): 460 to 1,062 s each on 16 vCPUs (AMD EPYC)."]}